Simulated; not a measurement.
{"title": "Ligand's substitution by a radical, on hydroxylated monoclinic HfO₂(-111), with 2.3 terminal OH and 2.3 bridging OH per nm²: first HfCl₄ binds at O–H and loses Cl as HCl; and in this step the radical O replaces the grafted group's Cl, which leaves as a radical", "sort": "ligand's substitution by a radical", "process": "Steps of this sort occur in a plasma's half-cycle of atomic layer deposition. These molecules and this surface are one of many combinations that were calculated for comparison, and need not be a working process.", "equation": "O–HfCl₃* + O → O–HfOCl₂* + Cl", "notation": "A star marks what is bound to the surface. The atoms before a grafted atom count the surface's hydrogens that its ligands have taken, and it may be bonded to more.", "surface": "hydroxylated monoclinic HfO₂(-111), with 2.3 terminal OH and 2.3 bridging OH per nm², carrying the product of O–H* + HfCl₄ → O–HfCl₃* + HCl. Its Hf atom is bonded to two O and one OH of the face's own", "molecules": ["HfCl₄, hafnium tetrachloride", "O, oxygen atom"], "series": [{"series": "on several surfaces: first HfCl₄ binds at X–H and loses Cl as HCl; and in this step the radical O replaces the grafted group's Cl, which leaves as a radical", "what_changes": "the surface", "here": "hydroxylated monoclinic HfO₂(-111), with 2.3 terminal OH and 2.3 bridging OH per nm²"}, {"series": "on hydroxylated monoclinic HfO₂(-111), with 2.3 terminal OH and 2.3 bridging OH per nm²: first HfL₄ binds at O–H and loses L as HL; and in this step the radical O replaces the grafted group's L, which leaves as a radical", "what_changes": "the ligand L", "here": "Cl"}, {"series": "on hydroxylated monoclinic HfO₂(-111), with 2.3 terminal OH and 2.3 bridging OH per nm²: first HfCl₄ binds at O–H and loses Cl as HCl; and in this step the radical R replaces the grafted group's Cl, which leaves as a radical", "what_changes": "the radical R", "here": "O"}], "method": {"slab": "The slab was cut from the bulk crystal, with 3 trilayers, of which the lowest is held. Water was split on it, at places that were sought with the learned potential PET-MAD and ranked in r²SCAN+rVV10. Its back has the same ending, which is held too. The cell has r²SCAN+rVV10's own lattice constants. A terminal OH can lean over to bridge two Hf at almost no change of energy, so an adsorbate can move it. On the like face of ZrO₂ every OH is bridging. For this record DFT relaxed all but the 45 held atoms of the slab's 129 (Hf₃₇H₁₁O₇₈Cl₃), in a periodic cell of 11.87 by 12.09 Å at 114° (1.31 nm²) that is 27.5 Å high. Any DFT that went into making the slab beforehand, as for its lattice constants, was done in our DFT code, another plane-wave PAW code.", "dft": "Plane-wave PAW DFT in VASP 6.6.1, with a cutoff of 500 eV, the Γ point alone, Gaussian smearing of 0.01 eV and a dipole correction. Each gas is one molecule in a box, at the same cutoff. The PAW datasets are VASP's Cl_h, H_GW, Hf_sv_GW and O_GW_new, whose projectors are applied in real space on slabs. Structures were converged on r²SCAN+rVV10's own forces, to 0.03 eV/Å unless a doubt says otherwise, by our optimiser, in which a learned potential only chooses the next point. Each energy is then a single point from a fresh start, with its total moment held at a whole number. Where a closed shell on a slab had orbitals that polarise easily, or a narrow gap, a start with opposed moments was tried too, and a triplet if that won, if the gap was narrow or, in r²SCAN+rVV10, if one atom had filled and empty levels close together. A molecule with a small gap was tried at other total moments. Other methods began from r²SCAN+rVV10's moments, and on a slab kept an open shell's total. The lowest state is given, and that search can miss a lower one. The values in HSE06-D3(BJ), rev-vdW-DF2 and RPBE are such single points on r²SCAN+rVV10's structures, and not those methods' own minima or saddles. RPBE has no dispersion term, so can put a state that dispersion binds, as it does a large adsorbed molecule, far too high. The values on a finer k-mesh are single points on the same structures. Short launches in RPBE start each run, seed its spins, and print the charges of r²SCAN+rVV10's orbitals, which they then hold still. Their energies and forces, of which VASP can warn, aren't used.", "search": "Paths were searched with the potential PET-MAD (PET-MAD-S 1.6, learned from r²SCAN without spin), with D3(BJ) added. From 3 choices of reacting atoms it relaxed 160 poses with the bonds half made, tried to climb from 0 of them to saddles, and drove the bonds from 52 other starts, and found 0 paths. A path, or another reaction altogether, may exist.", "zero_point_terms": "They are harmonic, from the vibrations of 10 atoms at and around the reacting bonds, with all the others held. Each is for r²SCAN+rVV10's own states, and needn't suit a method whose value is between others. DFT's are from central differences of 0.03 Å, which soften the turning of an X–H, so that a free H₂'s or HF's reads up to about 200i cm⁻¹. "}, "known_errors": ["This sort of step hasn't been checked against measurements. Where 17 of our saddles' energies from the gas were set against experiments, mostly for small molecules on silicon and metals, r²SCAN+rVV10 was off by 0.38 eV on average (70% of their mean size), and too low in 16. On the same structures the error was 0.30 eV (55%) in rev-vdW-DF2, 0.28 eV (51%) in RPBE. These checks, and any counts of repeated searches, are from calculations in our DFT code, another code. On our DFT code's structures for 81 cases, VASP's barriers and energies differed from that code's by a mean 0.016 eV in r²SCAN+rVV10 (1.4% of their mean size), by 0.009 eV or less in HSE06-D3(BJ) and RPBE (under 1%), and by 0.031 eV in rev-vdW-DF2 (3%). In the 38 quickest of 64 cases that were repeated whole, r²SCAN+rVV10's values differed by a median 0.013 eV (1%). But three of those searches ended with another path or site, and had values up to fourfold, or 1.5 eV, apart.", "In 97 random steps of this kind, searched with one potential, a second search with twice the tries found a path more than 0.1 eV lower, or one with no barrier, in 16, where barriers averaged 0.9 eV. Three slower ones hadn't ended, and neither search can find a mechanism that wasn't among its routes.", "In our DFT code, a finer k-mesh moved barriers and reaction energies by under 0.01 eV on average (under 1%), and by 0.17 eV at most.", "Energies are electronic ones, extrapolated to no smearing, with no zero-point, thermal or entropy terms and no spin–orbit coupling. They hold for this slab and coverage, and the slab's size wasn't varied for this case."], "reacting_bonds": {"where_the_product's_search_began": "at the grafted Hf", "bonds_to_form": ["Hf126–O130"], "bonds_to_break": ["Hf126–Cl129"]}, "outcome": "No path for this step was found, so the barrier is unknown. One search ended thus: “The search with the potential found no path.” The product is the lowest that a separate search with the potential found, relaxed by DFT. Another try, which DFT followed, gave no path either.", "values": [{"quantity": "barrier", "definition": "No path was found.", "eV": null}, {"quantity": "reaction energy", "definition": "The energy of the products apart less that of the reactants apart. It's negative where the step releases energy.", "eV": {"r²SCAN+rVV10": -0.49, "HSE06-D3(BJ)": -0.15, "rev-vdW-DF2": -0.71, "RPBE": -0.73, "r²SCAN+rVV10 on a finer k-mesh": -0.49}, "agreement": "The slab's 3 methods with dispersion agree on the sign, and span 0.56 eV, or 114% of r²SCAN+rVV10's value. RPBE, without dispersion, has the same sign as r²SCAN+rVV10.", "zero_point_term_to_add_eV": {"r²SCAN+rVV10": 0.02}}], "notes": ["HSE06-D3(BJ)'s exact exchange is on VASP's coarser grid (PRECFOCK = Fast). "], "states": {"about": "All of these are r²SCAN+rVV10's, unless a key names another method. An atom's number is its place in the cell, and a bonded neighbour is any atom within about 1.3 times the sum of the covalent radii, which at a saddle can be a mere contact. Stiff vibrations are the harmonic ones above 1300 cm⁻¹, of the atoms around the reacting bonds alone. An atom's moment is that within its Voronoi cell. A slab's gap and edges are those of the whole thin slab at its k-points, surface states and underside included, so they aren't the material's own. The dipole is the whole cell's, and is positive where its positive end is on top. Bader's charges are from VASP's smooth valence density, in basins that critic2 found, and in tests lay up to 0.23 e from those of our DFT code (about 6% of Si's, and 10% of H's). ", "in_order": [{"state": "the surface before the step", "is": "a minimum", "lengths_Å": {"Hf126–Cl129": 2.5}, "stiff_vibrations_per_cm": [3788], "bonded_neighbours_Å": {"Hf126": "O116 2.00, O121 2.05, O96 2.21, Cl128 2.35, Cl129 2.50, Cl127 2.57", "Cl129": "Hf126 2.50, Hf107 2.68"}, "bader_charges_e": {"Hf126": 2.51, "Cl129": -0.67}, "gap_eV": {"r²SCAN+rVV10": 4.47, "HSE06-D3(BJ)": 5.54}, "band_edges_from_the_vacuum_eV": {"r²SCAN+rVV10": {"highest_filled": -7.71, "lowest_empty": -3.23}, "HSE06-D3(BJ)": {"highest_filled": -8.43, "lowest_empty": -2.89}}, "dipole_e_Å": -0.51}, {"state": "the arriving gas", "is": "an atom of O", "bonded_neighbours_Å": {"O130": "none"}, "bader_charges_e": {"O130": 0.0}, "moments_muB": {"molecule": 2.0, "O130": 2.0}}, {"state": "the surface after the step", "is": "a minimum", "lengths_Å": {"Hf126–O130": 2.07}, "stiff_vibrations_per_cm": [3784], "bonded_neighbours_Å": {"Hf126": "O116 2.00, O121 2.06, O130 2.07, O96 2.26, Cl128 2.35, Cl127 2.55", "O130": "Hf126 2.07, Hf107 2.10"}, "bader_charges_e": {"Hf126": 2.54, "O130": -0.78}, "moments_muB": {"cell": 1.0, "O130": 0.79, "O116": 0.11}, "gap_eV": {"r²SCAN+rVV10": 1.25, "HSE06-D3(BJ)": 2.5}, "band_edges_from_the_vacuum_eV": {"r²SCAN+rVV10": {"highest_filled": -7.68, "lowest_empty": -6.43}, "HSE06-D3(BJ)": {"highest_filled": -8.4, "lowest_empty": -5.9}}, "dipole_e_Å": -0.48, "other_bonds_since_the_reactants": "Hf107–O130 formed"}, {"state": "the leaving gas", "is": "an atom of Cl", "bonded_neighbours_Å": {"Cl129": "none"}, "bader_charges_e": {"Cl129": 0.0}, "moments_muB": {"molecule": 1.0, "Cl129": 1.0}}]}, "structures": {"about": "Positions in Å of the reacting groups and the atoms that hold them, with the vacuum along +z. The slab is periodic in its plane, so two bonded atoms may be printed a cell apart. The minima and saddles are r²SCAN+rVV10's.", "the surface before the step": "O96 0.75 12.43 15.26; Hf107 -0.72 10.76 15.06; O116 1.16 10.12 16.14; O121 2.74 12.80 16.83; Hf126 1.08 11.73 17.33; Cl127 -0.02 14.04 17.64; Cl128 2.10 11.04 19.33; Cl129 -1.26 10.90 17.68", "the surface after the step": "O96 0.75 12.43 15.21; Hf107 -0.73 10.79 15.04; O116 1.19 10.09 16.16; O121 2.72 12.80 16.83; Hf126 1.04 11.71 17.33; Cl127 -0.12 13.95 17.67; Cl128 1.83 11.03 19.43; O130 -0.90 11.02 17.12"}, "run_times": ["search for the lowest product with the learned potential PET-MAD and D3(BJ), 2 runs (130 to 131 atoms): 444 to 579 s each on 16 vCPUs (AMD EPYC).", "first guesses at the step's saddles with the learned potential PET-MAD and D3(BJ) (131 atoms): 783 s on 16 vCPUs (AMD EPYC).", "relaxations with a learned potential, and not DFT (129 atoms): 33 s on one shared H100.", "checks of the proposed structures with the learned potential PET-MAD and D3(BJ) (131 atoms): 43 s on 8 vCPUs (AMD EPYC).", "r²SCAN+rVV10 relaxation in VASP, with the learned potential PET-MAD choosing the steps (126 atoms): 1,140 s on 16 vCPUs (Intel Xeon).", "r²SCAN+rVV10 single point in VASP, after a rough start in RPBE, 10 runs (126 to 129 atoms): 467 to 1,723 s each on 32 vCPUs (AMD EPYC, Intel Xeon).", "r²SCAN+rVV10 relaxation of a molecule in VASP, with the learned potential PET-MAD choosing the steps, 3 runs (1 to 5 atoms): 120 to 153 s each on 8 vCPUs (AMD EPYC).", "r²SCAN+rVV10 single point of a molecule in VASP, after a rough start in RPBE, 5 runs (1 to 5 atoms): 165 to 436 s each on 8 vCPUs (AMD EPYC).", "r²SCAN+rVV10 relaxation in VASP, with the learned potential PET-MAD choosing the steps, 7 runs (129 atoms): 584 to 5,374 s each on 32 vCPUs (AMD EPYC, Intel Xeon).", "relaxations with the learned potential PET-MAD and D3(BJ) (129 atoms): 129 s on 16 vCPUs (AMD EPYC).", "search for the step's paths with the learned potential PET-MAD and D3(BJ) (130 atoms): 2,152 s on 16 vCPUs (AMD EPYC).", "rev-vdW-DF2 single point of a molecule in VASP, after a rough start in RPBE, 2 runs (1 atoms): 167 to 205 s each on 8 vCPUs (AMD EPYC).", "RPBE single point of a molecule in VASP, after a rough start in RPBE, 2 runs (1 atoms): 65 to 118 s each on 8 vCPUs (AMD EPYC, Intel Xeon).", "HSE06-D3(BJ) single point of a molecule in VASP, after a rough start in RPBE, 2 runs (1 atoms): 87 to 144 s each on 8 vCPUs (AMD EPYC, Intel Xeon).", "rev-vdW-DF2 single point in VASP, after a rough start in RPBE (129 atoms): 930 s on 16 vCPUs (AMD EPYC).", "RPBE single point in VASP, after a rough start in RPBE (129 atoms): 873 s on 16 vCPUs (AMD EPYC).", "HSE06-D3(BJ) single point in VASP, after a rough start in RPBE, 2 runs (129 atoms): 1,846 to 3,402 s each on 32 vCPUs (AMD EPYC).", "rev-vdW-DF2 single point in VASP, after a rough start in RPBE (129 atoms): 387 s on 32 vCPUs (Intel Xeon).", "RPBE single point in VASP, after a rough start in RPBE (129 atoms): 521 s on 32 vCPUs (AMD EPYC).", "r²SCAN+rVV10 force constants by finite differences in VASP, 2 runs (129 atoms): 6,175 to 10,192 s each on 32 vCPUs (AMD EPYC, Intel Xeon).", "r²SCAN+rVV10 force constants by finite differences in VASP, 2 runs (1 atoms): 604 to 680 s each on 8 vCPUs (AMD EPYC, Intel Xeon).", "r²SCAN+rVV10 search for saddles and their ends in VASP, with the learned potential PET-MAD choosing the steps (130 atoms): 86,688 s on 32 vCPUs (AMD EPYC)."]}